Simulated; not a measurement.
{"formula": "Cu2Fe3Sb(PO4)6", "space_group": "P1", "property": "effective masses", "method": {"name": "r²SCAN+U without spin–orbit coupling or phonons, as the bare bands' conductivity masses, averaged over each edge's carriers at 300 K", "program": "The DFT code and BoltzTraP2 26.3.1"}, "notes": ["A carrier's mass is the harmonic mean over directions.", "The distance to the next band is the least at one k-point, among the states within 0.1 eV of the edge.", "A density-of-states mass is that of one band with both spins which would hold as many carriers.", "The moments are held in their order, which a real crystal may have lost at 300 K. Another order, even of nearly the same energy, can halve or double a heavy mass.", "Values are capped at 50 mₑ. A heavier mass is only rough, and the interpolation's noise can make it far too light.", "These masses can depend strongly on the U, and with the same U two codes differed by a quarter in one of our tests. Real carriers in such a crystal may hop as small polarons, which are left out.", "Coordinates of k are in the reciprocal axes of the conventional cell.", "The remaining notes are on the crystal's structure and ground state.", "r²SCAN binds monovalent Cu in oxides too weakly against divalent Cu and the metal, by about 0.1 eV for each Cu atom in our test against measurement. So it makes Cu₂O unstable against CuO and Cu, though the real one is stable.", "r²SCAN+U can choose the wrong magnetic order, or give one to a crystal that really has none."], "caution": "Some of these results are doubtful; see the notes after them.", "values": {"electron_mass_mₑ": 19, "electron_masses_by_direction_mₑ": {"at 20° from the normal to the ac plane": 11, "at 9° from a": 18, "at 2° from the normal to the ab plane": "over 50"}, "electron_density_of_states_mass_mₑ": 7.3, "effective_density_of_conduction_states_at_300_K_per_cm3": 4.9e+20, "conduction_bottom_at": "near k = (−0.54, 0.06, 0.28)", "distance_to_the_next_conduction_band_of_its_spin_eV": 1.8, "distance_to_the_conduction_bottom_of_the_other_spin_eV": 0.53, "hole_mass_mₑ": 12, "hole_masses_by_direction_mₑ": {"at 8° from a": 6.3, "at 6° from the normal to the ac plane": 17, "at 21° from the normal to the ab plane": 35}, "hole_density_of_states_mass_mₑ": 5.6, "effective_density_of_valence_states_at_300_K_per_cm3": 3.3e+20, "valence_top_at": "zone-boundary point k = (0, 0.5, −0.5)", "distance_to_the_next_valence_band_of_its_spin_eV": 0.44, "distance_to_the_valence_top_of_the_other_spin_eV": 0.39}, "structure": {"cell": {"a": 8.321, "b": 8.374, "c": 8.571, "alpha": 92.46, "beta": 117.94, "gamma": 118.37}, "sites": [["Cu", "1a", 0, 0, 0], ["Cu", "1a", 0.0047, 0.4912, 0.5003], ["Fe", "1a", 0.2905, 0.8605, 0.1511], ["Fe", "1a", 0.2949, 0.3611, 0.6545], ["Fe", "1a", 0.7089, 0.141, 0.8483], ["Sb", "1a", 0.713, 0.6403, 0.3528], ["P", "1a", 0.2037, 0.9616, 0.7517], ["P", "1a", 0.2087, 0.4429, 0.968], ["P", "1a", 0.4749, 0.7485, 0.5356], ["P", "1a", 0.5223, 0.2523, 0.4693], ["P", "1a", 0.7893, 0.5584, 0.0297], ["P", "1a", 0.7929, 0.0475, 0.2457], ["O", "1a", 0.0206, 0.7578, 0.5825], ["O", "1a", 0.0323, 0.2429, 0.9484], ["O", "1a", 0.1653, 0.9436, 0.911], ["O", "1a", 0.172, 0.1128, 0.6818], ["O", "1a", 0.179, 0.4399, 0.7783], ["O", "1a", 0.204, 0.6072, 0.0385], ["O", "1a", 0.2975, 0.582, 0.5535], ["O", "1a", 0.3404, 0.1011, 0.275], ["O", "1a", 0.3608, 0.8156, 0.3888], ["O", "1a", 0.4188, 0.9917, 0.8048], ["O", "1a", 0.4281, 0.4669, 0.118], ["O", "1a", 0.4288, 0.3353, 0.5332], ["O", "1a", 0.5696, 0.0035, 0.1798], ["O", "1a", 0.574, 0.5312, 0.8926], ["O", "1a", 0.5836, 0.6703, 0.4776], ["O", "1a", 0.6554, 0.1955, 0.6152], ["O", "1a", 0.6633, 0.901, 0.7281], ["O", "1a", 0.7044, 0.4189, 0.442], ["O", "1a", 0.8038, 0.3931, 0.9798], ["O", "1a", 0.8172, 0.8855, 0.3135], ["O", "1a", 0.8314, 0.0523, 0.0867], ["O", "1a", 0.8319, 0.5707, 0.232], ["O", "1a", 0.9688, 0.2399, 0.4123], ["O", "1a", 0.9719, 0.7582, 0.0557]], "relaxed_in": "r²SCAN+U (U = 2.5 eV on Fe)", "starting_structure": "a calculated one from the Materials Project"}, "ground_state": {"method": "r²SCAN+U", "program": "dft", "energy_above_hull_meV_per_atom": 43, "magnetic_order": "ferrimagnetic", "kind_of_order_is_decided_in_this_method": false}, "notes_on_the_results": {"notes": ["Electrons, whose edge lies at a point near k = (−0.54, 0.06, 0.28): 10.6 mₑ at 20° from the normal to the ac plane, 18.0 at 9° from a and 91 at 2° from the normal to the ab plane, with a harmonic mean of 18.6. Their density-of-states mass, that of one band with both spins which would hold as many carriers as all their valleys do, is 7.27 mₑ. At the edge's own wavevector, the next band of its spin lies 1.88 eV higher. Among the states within 0.1 eV of the edge, that vertical distance falls to about 1.80 eV. The other spin's edge lies about 0.53 eV higher.", "HSE06 puts the conduction bottom at zone-boundary point k = (0.5, 0, −0.5), so the electrons' masses may differ from these.", "The gap of these bands, 0.55 eV, is well under HSE06's, 2.87, but HSE06 can overstate the gaps of such compounds, so either may be the nearer.", "The real crystal may be a metal, without these band edges.", "The remaining notes are on the crystal's structure and ground state.", "The crystal's relaxation began in space group R3 with 36 atoms in the primitive cell, and didn't keep that symmetry.", "The magnetic order is undecided, since the lowest states are too close to rank with confidence.", "The crystal has moments on Cu, which has no U, and in our tests on such compounds the gap in r²SCAN+U was typically a third of HSE06's."], "on_the_method": {"known_error": "We have no test on magnets or on bands as narrow as its electrons' and holes', whose masses depend strongly on the functional and the U, and whose real carriers often hop as small polarons."}}, "run_times": {"this_property": ["r²SCAN+U single point with band energies, 5 runs (36 atoms, 5×5×5 k-mesh, spin-polarised): from 1.8 min (bands at 1 k-point) to 8.0 min (bands at 320 k-points) on 16 vCPUs (AMD EPYC), summing to 26 min.", "BoltzTraP2, band interpolation and Boltzmann transport (36 atoms, 5 bands, 321 irreducible k-points): 3 s on 4 vCPUs (AMD EPYC).", "Together these used 7.0 vCPU-hours."]}}